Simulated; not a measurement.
{"property": "hyperfine couplings of a paramagnetic defect, as ESR and ENDOR would see them", "host": "monoclinic ZrO₂", "formula": "ZrO2", "defect": "Mg on a site of Zr next to Nb on a site of Zr", "symbol": "Mg_Zr–Nb_Zr", "charge": 0, "spin_S": "1/2", "method": "Every coupling is calculated by DFT, and not measured, in the plane-wave PAW program VASP 6.6.1 (a patched build), with the tensors as in Szász, Hornos, Marsman and Gali (Phys. Rev. B 88, 075202). Each is under its method's name: the screened hybrid HSE06; DD-PBE0, an unscreened hybrid with a share of 1/ε∞ = 0.206 of exact exchange (with ε∞ from r²SCAN in our DFT code); the meta-GGA r²SCAN; or the GGA PBEsol. With less exact exchange a trapped carrier tends to spread further. The cell has 144 sites, on r²SCAN's lattice from our DFT code, with the Γ point alone, a cutoff of 405 eV and the PAW files Mg_pv, Nb_sv, O and Zr_sv_GW. The starting structure and the spin came from an earlier search over sites, shapes and spins, in r²SCAN and HSE06 in our DFT code. HSE06 relaxed it at that spin, aiming at forces under 0.05 eV/Å. Each method was then made self-consistent at that one structure and spin, from HSE06's orbitals. The contact term includes VASP's perturbative term for the core's polarisation at Nb and O, which VASP finds with a GGA's potential in every method. It leaves out the frozen core's polarisation at Mg and Zr. The calculation is scalar-relativistic, with no spin–orbit coupling, and so has no g shift and no orbital term. It has no vibrations either. Nuclear spins, moments and abundances are from EasySpin's table, after Stone (IAEA INDC(NDS)-0658 and 0650).", "lab_check": "For nuclei other than transition-metal guests' own, the method passed its check against 73 measured couplings of 45 centres: HSE06's median error in a coupling's size was 7%, with 65 within 30%. DD-PBE0's was 7%, r²SCAN's 10% and PBEsol's 19%. HSE06's median error in 16 measured quadrupole couplings' sizes was 8%, and 58 of 71 centres had the point group of their source's model. Signs weren't checked, and many of the measured values were read from abstracts or from others' tables. Another 8 measured centres have no finished calculation.", "known_error": "In tests in HSE06 on a few centres, the largest coupling of the atom with the most spin changed by up to 7% in a cell twice as large (5 centres, in SiC, AlN, Si₃N₄ and HfO₂), by up to 3% with a higher cutoff and finer grids (9 centres), and by under 1% when relaxed further (10). In the first two of those tests, weaker couplings changed by up to 11% and 6%. All of those were at the Γ point. For five more centres in smaller cells of InGaZnO₄, In₂O₃ and ZnO, three of them at a mean-value point, the higher cutoff and finer grids changed none by over 4%. In narrower gaps the spin reaches further, and the errors are larger: for Se⁺ in Si, in PBEsol, 512 sites on a mesh changed the nearest Si's coupling by about 20%, and a weaker one by over a factor of two. Each PAW file was tested on a few small radicals or free ions, against all-electron X2C in PySCF in the same functional, with the coupling's operator by our own code. Each isotope below has VASP's error in a for the worst test with s-like spin, and for the worst with pure p or d spin, whose a comes from polarisation alone, where there was such a test. Those errors are percentages of the all-electron HSE06 value, and a positive one lies on the side away from zero. With p or d spin, much of r²SCAN's and PBEsol's difference from HSE06 in a is this error in the core's treatment, so b and the atoms' spins compare the functionals more fairly. The field gradients weren't tested in that way. Quadrupole couplings of B, Zn, Ga, Ge and In may be somewhat off. Searching 61 defects again, with three times the random moves, found a lower state at 7 of their 183 stable charges (4%).", "definitions": "Couplings are for H = S·A·I, with the state's whole spin S, and include the sign of the isotope's magnetic moment. The isotropic part a is the contact term. The axial part b is half of the dipolar principal value of largest size, so an axial tensor has a + 2b along its axis and a − b across it. At g = 2, 28.0 MHz splits a line by 1 mT. Vzz is the electric field gradient's principal value of largest size, and η is |Vxx − Vyy|/|Vzz|. In the methods other than HSE06, b and Vzz are from the principal values whose axes lie nearest to HSE06's. An atom's spin is the net spin, in electrons, of all the space that is nearer to it than to any other atom, so a vacancy's is shared among its neighbours. The parts by angular momentum are those within its PAW sphere, which misses much of a diffuse orbital and can take in some of a neighbour's. Places are in Å from the defect's middle. They and the axes are in the Cartesian frame of the primitive cell below. A small v is a vacancy.", "notes": ["In the search this charge was never the lowest, at any Fermi level in the gap, so it would be seen only out of equilibrium, as after light or irradiation.", "A small a of Zr is rough, and wasn't used in finding the point group. The couplings were calculated with VASP's fine grid doubled. "], "structure_in_HSE06": {"in_words": "One Mg lies on a 7-fold site of Zr, with 7 O at 2.10 to 2.56 Å. One Nb lies on a 7-fold site of Zr, with 7 O at 1.84 to 2.35 Å. Those two atoms are 3.78 Å apart.", "atoms_as_element_x_y_z_spin": ["Mg 1.45 -1.19 -0.26 0.00", "Nb -1.45 1.19 0.26 0.00", "O -0.35 -0.12 -0.43 0.00", "O 0.13 2.34 0.57 0.00", "O -2.13 2.63 -1.04 0.00", "O -0.76 0.60 2.12 0.00", "O -2.98 0.16 1.20 0.00", "O 0.60 -2.07 -1.99 0.03", "O 2.12 0.14 1.27 0.00", "O 2.56 0.24 -1.40 0.00", "O 0.18 -2.72 0.62 0.88", "O 3.02 -2.48 -1.15 0.00", "O -2.62 0.19 -1.36 0.00", "O -2.60 2.80 1.52 0.00", "O 2.61 -2.52 1.60 0.00"]}, "spin_on_all_atoms_by_element": {"HSE06": {"Mg": 0.0, "Nb": 0.0, "O": 1.03, "Zr": -0.03}, "DD-PBE0": {"Mg": 0.0, "Nb": 0.0, "O": 1.03, "Zr": -0.03}, "r²SCAN": {"Mg": 0.0, "Nb": 0.0, "O": 1.04, "Zr": -0.03}, "PBEsol": {"Mg": 0.0, "Nb": 0.0, "O": 1.04, "Zr": -0.04}}, "isotopes": {"²⁵Mg": {"I": "5/2", "γ/2π_MHz/T": -2.608, "Q_barn": 0.199, "natural_abundance_percent": 10.0, "tests_on_radicals": {"with s-like spin": {"all_electron_a_in_HSE06_MHz": -177, "VASP's_error_percent": {"HSE06": 0, "r²SCAN": -6, "PBEsol": 0}}, "VASP's_error_in_b_in_HSE06_percent": 1}}, "⁹³Nb": {"I": "9/2", "γ/2π_MHz/T": 10.452, "Q_barn": -0.32, "natural_abundance_percent": 100.0, "tests_on_radicals": {"with pure d spin": {"all_electron_a_in_HSE06_MHz": -672, "VASP's_error_percent": {"HSE06": -18, "r²SCAN": -32, "PBEsol": -20}}}}, "¹⁷O": {"I": "5/2", "γ/2π_MHz/T": -5.774, "Q_barn": -0.0256, "natural_abundance_percent": 0.038, "tests_on_radicals": {"with s-like spin": {"all_electron_a_in_HSE06_MHz": -275, "VASP's_error_percent": {"HSE06": 3, "r²SCAN": 15, "PBEsol": 6}}, "with pure p spin": {"all_electron_a_in_HSE06_MHz": -58.8, "VASP's_error_percent": {"HSE06": 5, "r²SCAN": 69, "PBEsol": 19}}, "VASP's_error_in_b_in_HSE06_percent": 2}}, "⁹¹Zr": {"I": "5/2", "γ/2π_MHz/T": -3.975, "Q_barn": -0.176, "natural_abundance_percent": 11.22, "tests_on_radicals": {"with pure d spin": {"all_electron_a_in_HSE06_MHz": 241, "VASP's_error_percent": {"HSE06": 16, "r²SCAN": 58}}, "with s-like spin": {"all_electron_a_in_HSE06_MHz": -255, "VASP's_error_percent": {"HSE06": -12, "r²SCAN": -9, "PBEsol": -10}}, "VASP's_error_in_b_in_HSE06_percent": 0}}}, "about_the_shells": "No symmetry was imposed on the runs. The approximate point group has those of the crystal's operations that keep the nearby atoms within 0.07 Å (0.2 Å in a flexible network, if its bonds match), and the main spins and their couplings within 15%, in HSE06 or on a mesh if one was run. Spins and tensors are averaged over it, since the supercell and its k-point often have less symmetry than the defect. Where they split like nuclei by more than that, the group found is too low. A shell is the nuclei of one element that lie about as far from the defect's middle and whose principal values match within about 5% of the largest, by symmetry or by chance. Its values are their mean, and its place, neighbours and axis are those of one of them. Only the defect's own atoms, those with the most spin and the most strongly coupled are given, and none that lies nearly as close to the defect's image in the next cell. The values are for one frozen structure, whose spin can be gathered on fewer atoms than ESR finds. A real centre that hops or tunnels between like distortions shows their average, and one on another of the host's sites may differ.", "approximate_point_group": "C1", "shells": [{"nucleus": "²⁵Mg", "count": 1, "role": "the defect's own", "place_Å": "1.45 -1.19 -0.26", "from_the_nearest_atom_with_the_most_spin_Å": 2.18, "neighbours": "6 O at 2.10 to 2.22 Å", "spin_on_each_atom": {"HSE06": -0.003, "DD-PBE0": -0.003, "r²SCAN": -0.004, "PBEsol": -0.003}, "spin_in_its_sphere_in_HSE06": {"s": -0.001, "p": -0.001}, "isotropic_a_MHz": {"HSE06": 2.14, "DD-PBE0": 2.13, "r²SCAN": 2.15, "PBEsol": 2.1}, "axial_b_MHz": {"HSE06": -0.26, "DD-PBE0": -0.26, "r²SCAN": -0.21, "PBEsol": -0.19}, "principal_values_in_HSE06_MHz": [2.4, 2.4, 1.61], "axis_of_b_in_HSE06": "0.56 0.75 -0.36", "quadrupole_coupling_eQVzz/h_MHz": {"HSE06": -5.02, "DD-PBE0": -4.94, "r²SCAN": -4.8, "PBEsol": -4.27}, "η_in_HSE06": 0.8}, {"nucleus": "⁹³Nb", "count": 1, "role": "the defect's own", "place_Å": "-1.45 1.19 0.26", "from_the_nearest_atom_with_the_most_spin_Å": 4.25, "neighbours": "7 O at 1.84 to 2.35 Å", "spin_on_each_atom": {"HSE06": 0.0, "DD-PBE0": 0.0, "r²SCAN": 0.0, "PBEsol": -0.001}, "isotropic_a_MHz": {"HSE06": 0.04, "DD-PBE0": 0.07, "r²SCAN": 0.07, "PBEsol": -0.56}, "core's_part_of_a_in_HSE06_MHz": 0.01, "axial_b_MHz": {"HSE06": 0.16, "DD-PBE0": 0.15, "r²SCAN": 0.13, "PBEsol": 0.1}, "principal_values_in_HSE06_MHz": [0.37, -0.26, 0.02], "quadrupole_coupling_eQVzz/h_MHz": {"HSE06": -57.0, "DD-PBE0": -56.7, "r²SCAN": -55.3, "PBEsol": -54.3}, "η_in_HSE06": 0.38}, {"nucleus": "¹⁷O", "count": 1, "role": "the one with the most spin in HSE06", "place_Å": "0.18 -2.72 0.62", "neighbours": "1 Mg at 2.18 Å and 2 Zr at 2.20 to 2.26 Å", "spin_on_each_atom": {"HSE06": 0.876, "DD-PBE0": 0.856, "r²SCAN": 0.797, "PBEsol": 0.634}, "spin_in_its_sphere_in_HSE06": {"s": 0.012, "p": 0.69}, "isotropic_a_MHz": {"HSE06": -43.9, "DD-PBE0": -40.5, "r²SCAN": -90.9, "PBEsol": -22.1}, "core's_part_of_a_in_HSE06_MHz": 109, "axial_b_MHz": {"HSE06": -128, "DD-PBE0": -125, "r²SCAN": -118, "PBEsol": -91.6}, "principal_values_in_HSE06_MHz": [-299, 84.1, 83.4], "axis_of_b_in_HSE06": "-0.51 0.55 0.66", "quadrupole_coupling_eQVzz/h_MHz": {"HSE06": -15.1, "DD-PBE0": -14.8, "r²SCAN": -13.7, "PBEsol": -10.2}, "η_in_HSE06": 0.08}, {"nucleus": "¹⁷O", "count": 1, "place_Å": "-0.20 -2.04 3.15", "from_the_nearest_atom_with_the_most_spin_Å": 2.64, "neighbours": "3 Zr at 2.06 to 2.21 Å", "spin_on_each_atom": {"HSE06": 0.06, "DD-PBE0": 0.066, "r²SCAN": 0.079, "PBEsol": 0.098}, "spin_in_its_sphere_in_HSE06": {"s": 0.002, "p": 0.054}, "isotropic_a_MHz": {"HSE06": -14.3, "DD-PBE0": -13.8, "r²SCAN": -18.1, "PBEsol": -10.1}, "core's_part_of_a_in_HSE06_MHz": 8.84, "axial_b_MHz": {"HSE06": -10.6, "DD-PBE0": -11.5, "r²SCAN": -13.4, "PBEsol": -15.4}, "principal_values_in_HSE06_MHz": [-35.4, -3.92, -3.49], "axis_of_b_in_HSE06": "-0.13 -0.05 0.99", "quadrupole_coupling_eQVzz/h_MHz": {"HSE06": -1.4, "DD-PBE0": -1.48, "r²SCAN": -1.61, "PBEsol": -1.78}, "η_in_HSE06": 0.84}, {"nucleus": "¹⁷O", "count": 1, "place_Å": "0.60 -2.07 -1.99", "from_the_nearest_atom_with_the_most_spin_Å": 2.72, "neighbours": "2 Zr at 2.02 Å and 1 Mg at 2.12 Å", "spin_on_each_atom": {"HSE06": 0.031, "DD-PBE0": 0.037, "r²SCAN": 0.054, "PBEsol": 0.081}, "spin_in_its_sphere_in_HSE06": {"s": 0.001, "p": 0.028}, "isotropic_a_MHz": {"HSE06": -5.77, "DD-PBE0": -5.84, "r²SCAN": -9.49, "PBEsol": -5.57}, "core's_part_of_a_in_HSE06_MHz": 4.61, "axial_b_MHz": {"HSE06": -5.72, "DD-PBE0": -6.55, "r²SCAN": -9.09, "PBEsol": -12.6}, "principal_values_in_HSE06_MHz": [-17.2, -0.12, 0.02], "axis_of_b_in_HSE06": "-0.15 -0.45 0.88", "quadrupole_coupling_eQVzz/h_MHz": {"HSE06": 1.04, "DD-PBE0": 1.08, "r²SCAN": 1.25, "PBEsol": 1.4}, "η_in_HSE06": 0.23}, {"nucleus": "¹⁷O", "count": 1, "place_Å": "-0.27 -5.39 -0.47", "from_the_nearest_atom_with_the_most_spin_Å": 2.91, "neighbours": "3 Zr at 2.03 to 2.18 Å", "spin_on_each_atom": {"HSE06": 0.024, "DD-PBE0": 0.026, "r²SCAN": 0.033, "PBEsol": 0.045}, "spin_in_its_sphere_in_HSE06": {"s": 0.001, "p": 0.022}, "isotropic_a_MHz": {"HSE06": -4.04, "DD-PBE0": -3.81, "r²SCAN": -5.64, "PBEsol": -2.64}, "core's_part_of_a_in_HSE06_MHz": 3.64, "axial_b_MHz": {"HSE06": -4.45, "DD-PBE0": -4.79, "r²SCAN": -5.77, "PBEsol": -7.13}, "principal_values_in_HSE06_MHz": [-12.9, 0.58, 0.23], "axis_of_b_in_HSE06": "0.46 0.89 0.02", "quadrupole_coupling_eQVzz/h_MHz": {"HSE06": -0.89, "DD-PBE0": -0.89, "r²SCAN": -0.94, "PBEsol": -0.95}, "η_in_HSE06": 0.53}, {"nucleus": "⁹¹Zr", "count": 1, "place_Å": "-1.57 -4.02 0.28", "from_the_nearest_atom_with_the_most_spin_Å": 2.2, "neighbours": "7 O at 2.03 to 2.27 Å", "spin_on_each_atom": {"HSE06": -0.012, "DD-PBE0": -0.012, "r²SCAN": -0.014, "PBEsol": -0.012}, "spin_in_its_sphere_in_HSE06": {"s": -0.003, "p": -0.001, "d": -0.009}, "isotropic_a_MHz": {"HSE06": 11.2, "DD-PBE0": 11.6, "r²SCAN": 10.8, "PBEsol": 8.75}, "axial_b_MHz": {"HSE06": 0.65, "DD-PBE0": 0.61, "r²SCAN": 0.59, "PBEsol": 0.42}, "principal_values_in_HSE06_MHz": [12.5, 10.7, 10.3], "axis_of_b_in_HSE06": "0.76 0.65 0.03", "quadrupole_coupling_eQVzz/h_MHz": {"HSE06": 16.9, "DD-PBE0": 16.5, "r²SCAN": 15.3, "PBEsol": 12.7}, "η_in_HSE06": 0.64}, {"nucleus": "⁹¹Zr", "count": 1, "place_Å": "1.05 -3.56 2.53", "from_the_nearest_atom_with_the_most_spin_Å": 2.26, "neighbours": "7 O at 2.07 to 2.26 Å", "spin_on_each_atom": {"HSE06": -0.013, "DD-PBE0": -0.013, "r²SCAN": -0.013, "PBEsol": -0.011}, "spin_in_its_sphere_in_HSE06": {"s": -0.001, "p": -0.001, "d": -0.009}, "isotropic_a_MHz": {"HSE06": 11.5, "DD-PBE0": 9.47, "r²SCAN": 9.77, "PBEsol": 8.35}, "axial_b_MHz": {"HSE06": 0.43, "DD-PBE0": 0.39, "r²SCAN": 0.35, "PBEsol": 0.2}, "principal_values_in_HSE06_MHz": [12.4, 11.4, 10.8], "axis_of_b_in_HSE06": "0.28 -0.48 0.83", "quadrupole_coupling_eQVzz/h_MHz": {"HSE06": -30.3, "DD-PBE0": -30.1, "r²SCAN": -29.3, "PBEsol": -28.1}, "η_in_HSE06": 0.44}], "agreement_between_methods": {"about": "Each is against HSE06. The overlap is 1 − Σ|s − s′|/Σ(|s| + |s′|) over all atoms, and is 1 where their spins are the same. The counts and the mean are over the shells above that have a principal value of 5 MHz or more in HSE06, and the mean is of the changes' sizes, in the principal value whose axis lies nearest to that of HSE06's largest. DD-PBE0 has nearly HSE06's share of exact exchange in this host, so their agreement is little test.", "DD-PBE0": {"overlap_of_the_atoms'_spins": 0.98, "shells_with_the_same_sign_of_a": "6 of 6", "same_strongest_shell": true, "mean_change_in_the_largest_principal_value_percent": 7}, "r²SCAN": {"overlap_of_the_atoms'_spins": 0.92, "shells_with_the_same_sign_of_a": "6 of 6", "same_strongest_shell": true, "mean_change_in_the_largest_principal_value_percent": 25}, "PBEsol": {"overlap_of_the_atoms'_spins": 0.77, "shells_with_the_same_sign_of_a": "6 of 6", "same_strongest_shell": true, "mean_change_in_the_largest_principal_value_percent": 35}}, "host_crystal": {"space_group": "P2_1/c", "primitive_cell_Å": ["5.1534 0.0000 -0.0098", "0.0000 5.2249 0.0000", "-0.8617 0.0000 5.2606"], "supercell_matrix": [[-1, -2, -1], [1, -2, 1], [-2, 1, 1]], "nearest_image_Å": 12.5}, "run_times": ["a rough start in PBEsol or PBEsol+U, an HSE06 relaxation, and the couplings in HSE06 and then in the three other methods, in VASP (144 atoms): 9,681 s on 16 vCPUs (AMD EPYC)."]}